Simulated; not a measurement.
{"material": "amorphous Ga₀.₇Ti₀.₃O₁.₆₅ on GaN", "family": "amorphous insulators on GaN and silicon carbide", "design": {"channel": "GaN", "host": "Ga", "guest": "Ti", "share": 0.3, "nitrogen": 0}, "what": "one cell of amorphous Ga₀.₇Ti₀.₃O₁.₆₅", "formula": "Ga30Ti13O71", "method": "Quenched from the melt with the learned potential PET-MAD, which also gave the vibrations, and relaxed with its cell in r²SCAN (our DFT code). The gap with vibrations is from one snapshot, so its difference from the gap at rest is noisy. A gap is at Γ. It passes over one filled level for every 20 anions, and up to as many empty ones that are spread over fewer than ten atoms. The optical permittivity is from r²SCAN in VASP.", "check_against_measurements": {"summary": "Barriers for holes were compared with 18 photoemission values from three groups, mostly of simple oxides on GaN. A change of insulator within one group's values was 0.63 eV off, against 1.03 eV for predicting no change, but among the metal oxides alone it was hardly better than predicting no change. Barriers for electrons failed the same check (1.6 eV off, no better than no change), and oxynitrides, the interface's own dipole and the other properties are unchecked.", "properties": {"barrier for holes": {"bar": "missed, with an error in a change of 0.63 eV, where 0.5 was allowed and predicting no change gives 1.03", "least_change_taken_as_resolved": "0.65 eV"}}, "failed": {"barrier for electrons": "an error in a change of 1.63 eV, against a bar of 0.50 and 1.60 for predicting no change"}}, "known_limit": "Against 12 measured cases on GaN and SiC, ten of this method's conduction edges were within about 0.8 eV, as often high as low. MgO's was about 3 eV too low, and that of an oxide of Al and Ti 1.5 eV too high. So a change in the barrier for electrons between insulators was no better than predicting none.", "caveats": ["By our own rule, a cell is partly crystallised if its cations' strongest Bragg peak is over half a perfect crystal's. Glassy ones have 0.15 to 0.4 of it, and some lie between.", "The hybrid's gaps of these glasses can miss those of real films by about 2 eV either way. Silica's is 9.9 eV against a measured 8.9 (Afanas'ev and Stesmans, 2000), and MgO's barriers on GaN are 2.3 eV for holes and 0.1 for electrons, against a measured 1.2 and 2.8 (Supardan and colleagues, 2019)."], "quench_ps": 15.0, "partly_crystallised": false, "density_g_cm3": 4.335, "optical_permittivity_zz": 3.624, "gap_ev": {"r2scan": 3.299, "hse06": 4.49, "dielectric_dependent_pbe0": 5.5, "dielectric_dependent_pbe0_with_vibrations": 5.212}, "cations": {"Ga": {"anions_around": 4.533, "median_bond_angstrom": 1.887}, "Ti": {"anions_around": 5.154, "median_bond_angstrom": 1.918}}, "largest_force_left_ev_angstrom": 0.049, "structure_from_learned_potential": {"lattice_angstrom": [[11.388, 0.0, 0.0], [0.0, 11.388, 0.0], [0.0, 0.0, 11.388]], "sites_fractional": [["O", 0.126, 0.5069, 0.2633], ["O", 0.4447, 0.7764, 0.7646], ["O", 0.4221, 0.1385, 0.7181], ["Ga", 0.1707, 0.3339, 0.8644], ["O", 0.6833, 0.7039, 0.1955], ["Ti", 0.4448, 0.9611, 0.7169], ["Ga", 0.7296, 0.0919, 0.1265], ["O", 0.8016, 0.9467, 0.0985], ["Ti", 0.8993, 0.8427, 0.6175], ["Ti", 0.471, 0.2905, 0.7001], ["O", 0.7316, 0.3312, 0.4328], ["O", 0.6566, 0.0926, 0.4546], ["O", 0.5805, 0.9704, 0.622], ["O", 0.8248, 0.9799, 0.6229], ["O", 0.6347, 0.637, 0.865], ["Ti", 0.0362, 0.663, 0.1832], ["Ga", 0.0934, 0.3552, 0.314], ["Ti", 0.1328, 0.8793, 0.7148], ["O", 0.4784, 0.9462, 0.3529], ["Ga", 0.971, 0.1124, 0.6263], ["O", 0.7731, 0.4297, 0.9543], ["Ga", 0.2539, 0.1459, 0.7159], ["Ga", 0.7889, 0.6905, 0.8284], ["Ga", 0.0876, 0.0456, 0.8976], ["O", 0.3712, 0.6948, 0.3335], ["O", 0.4776, 0.2164, 0.3243], ["O", 0.4175, 0.5829, 0.9554], ["O", 0.9909, 0.786, 0.7474], ["Ga", 0.2721, 0.5524, 0.8694], ["O", 0.4806, 0.9791, 0.8635], ["O", 0.3666, 0.0409, 0.1221], ["O", 0.0555, 0.8054, 0.0896], ["Ga", 0.6991, 0.0902, 0.6142], ["O", 0.3658, 0.4861, 0.1952], ["O", 0.3403, 0.5572, 0.7234], ["O", 0.5293, 0.3797, 0.8199], ["Ti", 0.3643, 0.7069, 0.6413], ["O", 0.6284, 0.7617, 0.4453], ["Ga", 0.404, 0.4286, 0.0512], ["O", 0.4192, 0.2701, 0.0588], ["O", 0.0102, 0.2409, 0.2245], ["Ga", 0.4583, 0.9511, 0.0239], ["O", 0.0544, 0.9032, 0.5661], ["O", 0.7884, 0.1372, 0.2726], ["O", 0.9158, 0.5751, 0.8267], ["Ti", 0.5063, 0.6553, 0.4093], ["Ga", 0.3682, 0.252, 0.4336], ["Ga", 0.6517, 0.2152, 0.3461], ["Ga", 0.6224, 0.4818, 0.8946], ["O", 0.2896, 0.316, 0.7375], ["O", 0.7266, 0.9066, 0.3249], ["O", 0.5817, 0.4614, 0.0621], ["Ga", 0.0559, 0.8615, 0.3996], ["O", 0.8118, 0.2135, 0.0445], ["Ga", 0.07, 0.5665, 0.4548], ["Ga", 0.6368, 0.5505, 0.1925], ["O", 0.4064, 0.3504, 0.5558], ["O", 0.9957, 0.1232, 0.4587], ["O", 0.2092, 0.4987, 0.4943], ["O", 0.2096, 0.6731, 0.1319], ["O", 0.1832, 0.1709, 0.8675], ["O", 0.1304, 0.4694, 0.7621], ["O", 0.1296, 0.1755, 0.6151], ["O", 0.2683, 0.9778, 0.7038], ["Ga", 0.719, 0.3438, 0.0916], ["Ga", 0.2608, 0.4421, 0.6334], ["O", 0.4561, 0.6125, 0.5495], ["O", 0.9018, 0.727, 0.2352], ["O", 0.784, 0.7253, 0.6687], ["O", 0.571, 0.8196, 0.0169], ["O", 0.9888, 0.9622, 0.2764], ["Ti", 0.4648, 0.1622, 0.1575], ["O", 0.0144, 0.0665, 0.0388], ["Ga", 0.96, 0.9282, 0.1201], ["O", 0.7721, 0.4513, 0.206], ["Ti", 0.2732, 0.5938, 0.2521], ["O", 0.894, 0.8042, 0.4566], ["O", 0.2597, 0.4234, 0.9655], ["Ti", 0.6073, 0.9319, 0.4351], ["O", 0.7952, 0.5923, 0.425], ["O", 0.7577, 0.4689, 0.6614], ["O", 0.1542, 0.9009, 0.8881], ["Ti", 0.479, 0.7263, 0.9184], ["O", 0.616, 0.2369, 0.6431], ["Ga", 0.8205, 0.4466, 0.36], ["O", 0.9897, 0.6044, 0.5918], ["O", 0.5799, 0.0541, 0.0878], ["Ga", 0.9359, 0.1109, 0.315], ["O", 0.1555, 0.6591, 0.8918], ["Ga", 0.3428, 0.9497, 0.4393], ["O", 0.3872, 0.8479, 0.5573], ["O", 0.2096, 0.2589, 0.3745], ["O", 0.019, 0.3338, 0.9552], ["O", 0.9754, 0.4265, 0.4076], ["O", 0.565, 0.5323, 0.3321], ["Ga", 0.9722, 0.222, 0.0665], ["Ga", 0.8251, 0.5894, 0.5852], ["Ga", 0.1929, 0.7813, 0.9948], ["Ga", 0.7458, 0.3279, 0.5984], ["O", 0.1997, 0.7346, 0.6692], ["Ga", 0.0615, 0.6293, 0.7467], ["O", 0.8341, 0.1993, 0.6429], ["O", 0.3286, 0.1054, 0.4971], ["Ti", 0.7775, 0.7584, 0.3445], ["O", 0.9727, 0.5537, 0.0779], ["O", 0.0967, 0.7039, 0.3571], ["O", 0.1901, 0.9631, 0.391], ["Ti", 0.9292, 0.4775, 0.9503], ["Ga", 0.7228, 0.8038, 0.0696], ["O", 0.3561, 0.811, 0.9909], ["O", 0.6276, 0.246, 0.1813], ["Ga", 0.1632, 0.1191, 0.4614], ["O", 0.0164, 0.0225, 0.755], ["O", 0.8263, 0.766, 0.9582]]}, "structure_after_r2scan": {"lattice_angstrom": [[11.411, 0.033, -0.112], [0.033, 11.356, -0.015], [-0.112, -0.015, 11.382]], "sites_fractional": [["O", 0.1296, 0.5063, 0.2606], ["O", 0.4424, 0.7767, 0.7645], ["O", 0.4243, 0.1376, 0.719], ["Ga", 0.1695, 0.3345, 0.865], ["O", 0.6831, 0.7021, 0.1954], ["Ti", 0.4465, 0.9594, 0.7172], ["Ga", 0.7288, 0.0902, 0.1261], ["O", 0.8011, 0.9455, 0.0964], ["Ti", 0.9004, 0.8436, 0.6173], ["Ti", 0.4724, 0.2892, 0.7002], ["O", 0.7334, 0.3311, 0.4322], ["O", 0.6542, 0.0929, 0.4543], ["O", 0.5805, 0.9708, 0.623], ["O", 0.822, 0.9781, 0.6221], ["O", 0.6329, 0.6369, 0.8622], ["Ti", 0.0364, 0.665, 0.1843], ["Ga", 0.0931, 0.3569, 0.3133], ["Ti", 0.1356, 0.8785, 0.7162], ["O", 0.4757, 0.9441, 0.3521], ["Ga", 0.9739, 0.1153, 0.6258], ["O", 0.7734, 0.4294, 0.9541], ["Ga", 0.2565, 0.1464, 0.7204], ["Ga", 0.7861, 0.6896, 0.8269], ["Ga", 0.0879, 0.046, 0.8982], ["O", 0.3706, 0.6919, 0.3377], ["O", 0.4763, 0.2175, 0.3231], ["O", 0.4184, 0.582, 0.9535], ["O", 0.9931, 0.7875, 0.7482], ["Ga", 0.2714, 0.5527, 0.8681], ["O", 0.4841, 0.9762, 0.8645], ["O", 0.3661, 0.0431, 0.1186], ["O", 0.0562, 0.8062, 0.0895], ["Ga", 0.6985, 0.0897, 0.6148], ["O", 0.371, 0.4872, 0.1929], ["O", 0.3402, 0.5565, 0.7235], ["O", 0.5302, 0.3777, 0.8216], ["Ti", 0.3644, 0.7045, 0.6402], ["O", 0.6296, 0.7616, 0.4453], ["Ga", 0.4054, 0.4295, 0.048], ["O", 0.4203, 0.2705, 0.0533], ["O", 0.0074, 0.2431, 0.2237], ["Ga", 0.4585, 0.9499, 0.0247], ["O", 0.0541, 0.9038, 0.5671], ["O", 0.7871, 0.135, 0.2737], ["O", 0.9152, 0.5756, 0.8264], ["Ti", 0.5079, 0.6537, 0.4132], ["Ga", 0.3682, 0.2501, 0.4328], ["Ga", 0.6521, 0.215, 0.3448], ["Ga", 0.6225, 0.4821, 0.8948], ["O", 0.29, 0.3157, 0.7405], ["O", 0.7219, 0.9067, 0.3229], ["O", 0.5825, 0.4616, 0.0612], ["Ga", 0.0534, 0.863, 0.4006], ["O", 0.8095, 0.2123, 0.0452], ["Ga", 0.0694, 0.5695, 0.457], ["Ga", 0.635, 0.5492, 0.1945], ["O", 0.4038, 0.349, 0.5569], ["O", 0.996, 0.1256, 0.4587], ["O", 0.2083, 0.5006, 0.4962], ["O", 0.2101, 0.6746, 0.1339], ["O", 0.1838, 0.1709, 0.8695], ["O", 0.13, 0.4696, 0.7613], ["O", 0.1323, 0.1752, 0.6164], ["O", 0.2701, 0.9781, 0.7059], ["Ga", 0.7179, 0.3436, 0.0917], ["Ga", 0.2608, 0.44, 0.6339], ["O", 0.4612, 0.6101, 0.5537], ["O", 0.9008, 0.7317, 0.2314], ["O", 0.7845, 0.7262, 0.6679], ["O", 0.5721, 0.8178, 0.0171], ["O", 0.9872, 0.9634, 0.2759], ["Ti", 0.4637, 0.1643, 0.1562], ["O", 0.0131, 0.0665, 0.0377], ["Ga", 0.9596, 0.9282, 0.119], ["O", 0.7718, 0.4512, 0.2061], ["Ti", 0.2754, 0.5908, 0.2517], ["O", 0.8937, 0.8063, 0.4552], ["O", 0.2579, 0.4254, 0.9667], ["Ti", 0.6064, 0.9316, 0.4337], ["O", 0.7963, 0.5943, 0.423], ["O", 0.7572, 0.4701, 0.6588], ["O", 0.1558, 0.9017, 0.8897], ["Ti", 0.4793, 0.726, 0.9181], ["O", 0.6168, 0.2374, 0.6424], ["Ga", 0.8206, 0.4467, 0.3604], ["O", 0.9884, 0.6064, 0.5924], ["O", 0.5783, 0.0527, 0.0907], ["Ga", 0.9367, 0.1134, 0.3135], ["O", 0.1557, 0.6602, 0.8915], ["Ga", 0.342, 0.9482, 0.4391], ["O", 0.3873, 0.8462, 0.5571], ["O", 0.2083, 0.2589, 0.3752], ["O", 0.018, 0.334, 0.9552], ["O", 0.9774, 0.4306, 0.405], ["O", 0.5673, 0.5312, 0.3347], ["Ga", 0.9702, 0.2222, 0.0645], ["Ga", 0.8242, 0.5904, 0.5842], ["Ga", 0.1937, 0.7814, 0.997], ["Ga", 0.7457, 0.3275, 0.598], ["O", 0.2002, 0.7355, 0.6678], ["Ga", 0.0589, 0.629, 0.7487], ["O", 0.8355, 0.199, 0.6423], ["O", 0.3298, 0.1044, 0.4961], ["Ti", 0.7775, 0.7585, 0.3422], ["O", 0.9728, 0.5538, 0.0793], ["O", 0.0934, 0.7044, 0.3579], ["O", 0.188, 0.9625, 0.3929], ["Ti", 0.928, 0.4779, 0.9509], ["Ga", 0.7245, 0.8009, 0.0702], ["O", 0.357, 0.8104, 0.9919], ["O", 0.626, 0.2475, 0.1809], ["Ga", 0.1636, 0.1196, 0.4628], ["O", 0.0169, 0.0231, 0.7542], ["O", 0.8259, 0.7605, 0.9595]]}, "run_times": ["r²SCAN and HSE06 on the channel's crystal in our DFT code (4 atoms): 11 s on 16 vCPUs (Intel Xeon).", "melt, quench and vibrations of the glass with PET-MAD, 6 runs (114 atoms): 1,312 to 3,942 s each on 4 vCPUs (AMD EPYC, Intel Xeon).", "r²SCAN relaxation of the glass in our DFT code, 6 runs (114 atoms): 257 to 960 s each on 16 vCPUs (AMD EPYC, Intel Xeon).", "levels of the glass in our DFT code, once with HSE06 and twice with dielectric-dependent PBE0, 6 runs (114 atoms): 387 to 901 s each on 16 vCPUs (AMD EPYC, Intel Xeon).", "melt and quench of the insulator on the channel with PET-MAD, 10 runs (299 atoms): 1,217 to 10,978 s each on 16 vCPUs (AMD EPYC).", "r²SCAN relaxation of the stack in our DFT code, 10 runs (389 atoms): 311 to 1,018 s each on 16 vCPUs (AMD EPYC, Intel Xeon)."]}